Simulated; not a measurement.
{"formula": "Rb2PdC2", "space_group": "P-3m1", "property": "large polarons", "method": {"name": "r²SCAN, by Fröhlich's model and Feynman's solution of it, from the band masses, the Born charges and the vibrations at Γ", "program": "dft", "known_error": "In our tests on six simple semiconductors and halides, the electrons' coupling lay within 20% of the value that follows from measurements in five (listed by Devreese, arXiv:cond-mat/0004497) and was half of it in CuCl (whose measured phonon we took from memory), and holes, edges of d or f bands and compounds of Pb, Bi or Po weren't tested."}, "notes": ["Masses are in electron masses, at the polar phonons' energy from each band edge, and α is the Fröhlich coupling. The model leaves out short-range forces, which can trap a carrier whatever its α.", "The remaining notes are on the crystal's structure and ground state.", "In an intermetallic compound, boride, carbide or silicide of a transition metal, the gap in r²SCAN can be too wide as well as too narrow."], "caution": "Some of these results are doubtful; see the notes after them.", "values": {"electron_frohlich_coupling": null, "electron_polaron_binding_meV": null, "electron_polaron_mass_m_e": null, "hole_frohlich_coupling": null, "hole_polaron_binding_meV": null, "hole_polaron_mass_m_e": null, "mean_longitudinal_polar_phonon_meV": null}, "structure": {"cell": {"a": 5.386, "c": 5.267}, "sites": [["Rb", "2d", "1/3", "2/3", 0.2834], ["Pd", "1a", 0, 0, 0], ["C", "2c", 0, 0, 0.3801]], "relaxed_in": "r²SCAN", "starting_structure": "a measured one from the Crystallography Open Database"}, "ground_state": {"method": "r²SCAN", "program": "dft", "energy_above_hull_meV_per_atom": 0, "magnetic_order": "none"}, "notes_on_the_results": {"notes": ["A polar vibration is so soft that the coupling depends on small errors in the forces. The lowest polar one lies at 39 cm⁻¹, and its kinetic energy is 46% Pd, 43% Rb and 11% C. Adding (2.5 meV)² to the square of each vibration's energy changes the coupling by more than our limit of 8%.", "ε∞ is 4.77 and ε₀ is 10.7, and 1/ε∞ − 1/ε₀, as a mean over directions, is 0.113. The longitudinal polar modes that screen most lie between 6 and 39 meV. One mean stands for them only roughly. Of all this, only ε∞ counts as a value.", "Electrons, at L: the conductivity mass is 0.46, and α uses ⟨√m⟩² = 0.52. Summed over the polar modes, α is 2.80, and with a mean phonon of 13 meV the length √(ħ/2mω) is 24.0 Å. The polaron is bound by 37.5 meV, and its mass is 0.93. With the band's anisotropy, the coupling is taken to add to the polaron's mass as α = 3.30 would in a round band. By direction and band, the masses run from about 0.24 to 0.91 or more, so one mass stands for them only roughly. None of these numbers for the electrons counts as a value, since they rest on that soft vibration.", "Holes, at L: the conductivity mass is 0.72, and α uses ⟨√m⟩² = 1.7, over 2 bands. Summed over the polar modes, α is 4.96, and with a mean phonon of 14 meV the length √(ħ/2mω) is 12.4 Å. The polaron is bound by 77.0 meV, and its mass is 77. With the band's anisotropy, the coupling is taken to add to the polaron's mass as α = 9.91 would in a round band. The bands' mixing, which is left out, would make the polaron heavier. By direction and band, the masses run from about 0.20 to 20 or more, so one mass stands for them only roughly. The polaron's mass is unsure, since at so strong a coupling it rises steeply with any error in α, and the carrier may trap itself. None of these numbers for the holes counts as a value, since they rest on that soft vibration, and since in r²SCAN another valley at A, or a flat stretch of the band, lies within 0.05 eV of their edge, and the model leaves that out."]}, "run_times": {"this_property": ["r²SCAN DFPT Γ-point phonons, permittivity and Born charges with their ground state (5 atoms, 5×5×5 k-mesh, 8×8×8 k-mesh for the density and further k-points of its own for the field's response): 56 s on 16 vCPUs (Intel Xeon).", "r²SCAN DFPT Γ-point phonons with their ground state (5 atoms, 486 k-points): 14 s on 16 vCPUs (AMD EPYC).", "r²SCAN single point with band energies, 4 runs (5 atoms, 5×5×5 k-mesh): from 7 s (bands at 8 k-points) to 8 s (bands at 45 k-points) on 4 vCPUs (AMD EPYC), summing to 30 s.", "Together these used 21 vCPU-minutes."]}}